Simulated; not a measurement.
{"title": "A matched pair for the selective deposition of Si: SiH₃Cl, with no inhibitor, on bare Si and on SiOCH", "precursor": "SiH₃Cl [chlorosilane]", "series": ["Selective deposition: each precursor, with no inhibitor, on two surfaces. The first is bare Si(100), with buckled dimers (p(2×2)), and the second is methylated amorphous SiO₂ (a model of SiOCH), with 2.8 Si–CH₃ and 1.4 OH per nm²", "Selective deposition: SiH₃Cl [chlorosilane], with no inhibitor, on two surfaces. The first is bare Si(100), with buckled dimers (p(2×2)), and the second is each member in turn"], "method": "Plane-wave PAW DFT, on periodic slabs. Learned potentials quenched any glass and proposed the poses and paths, and r²SCAN+rVV10 refined the lowest, so it gives the structures, bond lengths and charges. The other functionals' energies are single points on those structures, with hybrids only where the slab has a gap. A lower pose or path may exist, and only a few sorts of first reaction were searched.", "known_errors": "Such calculations failed our test of whether they predict a measured selectivity. A kinetic rule, which we fixed beforehand, turned their energies into a call of growth on one surface, on the other, or with no selectivity. It was right for 22 of 50 published cases (44%), where always saying “no selectivity” is right for 25. Of the 25 selective cases it got 6 and had 3 backwards, and it called 9 of the other 25 selective. Where all the functionals agreed it was right for 19 of 38. On 24 further cases it got 11, as does that same guess. This tests the slabs, the energies and that rule together, and says nothing of any one energy's accuracy. The simpler comparisons of rates that are given here weren't tested themselves, and neither they nor the methods' agreement should be read as a forecast of whether or where a film grows. Each surface is one small, ideal patch, which is taken to stay as it is. A rate is that of the most reactive site that was found, however scarce, so a face with few such sites can seem as reactive as one with many. Steps, grain boundaries, dirt, later reactions, the precursor's decomposition in the gas and the growth of nuclei are left out, so a ratio of first steps' rates isn't a film's selectivity. This method's transition states missed our check against measurements: r²SCAN+rVV10 put 18 of 19, mostly of small molecules on silicon and metals, lower against the gas than experiments do, and was off by 0.38 eV on average (76% of their mean size, or 3.7 decades in a rate at 250 °C), and rev-vdW-DF2 by 0.30 eV (59%). A second check judged r²SCAN+rVV10's mean errors by pass marks that we fixed beforehand. Its measurements are mostly of small molecules, and its desorptions mostly of weakly bound ones, near 200 K. The 55 free-energy barriers to desorption from metals were 22% off, mostly too high, which passes, but is no better than guessing one value for all (rev-vdW-DF2 was 30% off, mostly too low, and misses). Without Au and Ag r²SCAN+rVV10's error is 32%, which would miss. The 31 on bare oxides and graphite were 18% off, which passes (rev-vdW-DF2 was 29% off, and misses). The 20 prefactors of desorption were 1.5 decades off, mostly too high, which only just passes, but is no better than guessing one value for all. The 16 free-energy barriers to a first reaction on metals were 26% off, mostly too low, which misses (rev-vdW-DF2 was 26% off, mostly too low, and misses). The 14 free-energy barriers to a layer's decomposition on metals were 51% off, mostly too high, which misses, and is no better than guessing one value for all (rev-vdW-DF2 was 50% off, and misses). The worst was four times too high, in a perfect layer that left its fragments no free site, and 3 more layers gave no value. The 10 chances that a precursor reacts at a collision were 4.2 decades off, too high in 8, which misses, and is no better than guessing one value for all (rev-vdW-DF2 was 4.0 decades off, too high in 8, and misses). About half of those references are our estimates from the dose that saturates a face, whereas the calculation is for its best site. The 12 chances that H₂ or CH₄ reacts at a collision with a metal were 1.6 decades off, too high in 12, which passes (rev-vdW-DF2 was 1.0 decades off, too high in 10, and passes). The 43 full layers' densities were 27% off, which misses. On metals the outcome was right for 42 of 43 molecules that react on heating, and 18 of 27 that leave whole, which misses. Another 5 of its slowest cases hadn't ended. No rate was checked for a precursor of Mo, Ru or Hf, on a native oxide, or for any precursor on a layer. The SiOCH slab may not be in its lowest form. ", "definitions": "Energies are electronic ones, in eV, with no zero-point term. A binding energy, a top and a reaction energy count from the surface and the molecule apart, and are negative where they lie lower. A reaction's top is its highest saddle, or what stands in for one, and its products may lie higher still. Its barrier is that top above the whole molecule's bound state, as it's given. No barrier was searched between that state and the gas or a path's start, so the desorption barrier is taken as the binding's size. A reaction's values are those of the site where its path was followed, and its product may lie lower at another. A table of the fastest reaction's rates takes each method's own fastest at each temperature. A star marks what is bound to the surface, and ·H a molecule or ligand that has taken up a hydrogen.", "rates": {"about": "Rates are by transition-state theory, from each named method's energies on r²SCAN+rVV10's structures, with a value for each temperature. The spread is the range of the methods' logarithms. rev-vdW-DF2 and optB88-vdW are close kin, so their agreement shows little. Gases are ideal, with their translation, rigid rotation, symmetry number and spin. Calculated vibrations are r²SCAN+rVV10's harmonic ones, of the whole molecule and of the surface's light atoms that it engages. A small imaginary one counts as real, and any under 50 cm⁻¹ is raised to that. Estimated vibrations come from a rule of ours, which turns a gas's rigid motions into soft vibrations and is fitted to calculated ones, so their prefactors are only typical ones. On 919 calculated states, most of them outside that fit, it misses the free energy's thermal part by 12% on average (about 13-fold in a rate at 280 °C), and by far more with bulky ligands, so it's shifted to match a like calculated state where there is one. Every site is taken to cover 0.2 nm², to match the calculated one, to ignore its neighbours and to trap each molecule that strikes it while it's empty. Desorption follows from that by detailed balance. “At once” marks a constant over kT/h, about 10¹³ s⁻¹, where this theory fails and no spread is given. A reaction's rate is how fast an unreacted site is converted for good, if that were its only reaction. A product can fall back until its by-product leaves, or until a further step uses it up, which is assumed to take a second. Only the time that a site spends unreacted is counted, so a rate can exceed that step's. The rate includes the wait for a molecule, so it can't exceed the collisions, and methods that all reach that limit may still differ on the barrier. Tunnelling, other conformers and a weakly bound molecule's free gliding are left out, so the spread isn't the whole error. These are single steps on an ideal face, and not rates of growth.", "celsius": [400, 500, 600], "pressures_Pa": {"precursor": 10}}, "surfaces": {"bare Si": {"is": "bare Si(100), with buckled dimers (p(2×2))", "note": "The p(2×2) buckling stands in for the real face's closely related c(4×2).", "slab's_band_edges_from_the_vacuum_eV": {"r²SCAN+rVV10": {"highest_filled": -5.35, "lowest_empty": -4.9}, "HSE06-D3(BJ)": {"highest_filled": -5.51, "lowest_empty": -4.7}}}, "SiOCH": {"is": "methylated amorphous SiO₂ (a model of SiOCH), with 2.8 Si–CH₃ and 1.4 OH per nm²", "note": "This is one patch of 1.5 nm² of one glass, whose sites differ from each other and from other patches'. It has strained small rings, and hollows about 5 Å deep. Its methyls are all on top, where a real low-k film also has them inside, and often pores.", "slab's_band_edges_from_the_vacuum_eV": {"r²SCAN+rVV10": {"highest_filled": -7.73, "lowest_empty": -1.43}, "HSE06-D3(BJ)": {"highest_filled": -8.57, "lowest_empty": -1.24}}}}, "precursor_on_the_clean_surfaces": {"bare Si": {"cell": "1.18 nm², 72 atoms before the gas, 2×2 k-points and 510 eV", "doubts": ["Scissions were searched for within a row of dimers. One across the trough between two rows is given only if a pose fell that way, and its top might be lower, as one molecule's was by 0.25 eV."], "whole_molecule": {"held_by": "1 bond between its Cl and the face's Si", "shortest_distances_Å": {"its Cl to the face's Si": 2.62}, "binding_energy_eV": {"r²SCAN+rVV10": -0.48, "rev-vdW-DF2": -0.47, "optB88-vdW": -0.54, "HSE06-D3(BJ)": -0.62, "spread": "0.15 eV (31%)"}, "vibrations": "calculated", "desorption": {"log10_prefactor_per_second_at_500_C": 14.8, "log10_rate_constant_per_second": {"r²SCAN+rVV10": [12.5, 12.8, 13.0], "rev-vdW-DF2": [12.5, 12.8, 13.1], "optB88-vdW": [12.0, 12.4, 12.6], "HSE06-D3(BJ)": [11.4, 11.9, 12.2], "spread": [1.1, 0.9, 0.9]}}}, "fastest_reaction_by_r²SCAN+rVV10_at_500_C": {"equation": "SiH₃Cl → SiH₃* + Cl* (one of its paths)", "sort": "scission of its Si–Cl bond", "lengths_at_its_top_Å": {"Si–Cl, parting": 2.23, "Si–Si, forming": 2.92, "Cl–Si, forming": 2.32}, "barrier_eV": {"r²SCAN+rVV10": 0.16, "rev-vdW-DF2": 0.21, "optB88-vdW": 0.24, "HSE06-D3(BJ)": 0.17, "spread": "0.08 eV (50%)"}, "top_eV": {"r²SCAN+rVV10": -0.32, "rev-vdW-DF2": -0.27, "optB88-vdW": -0.3, "HSE06-D3(BJ)": -0.45, "spread": "0.18 eV (56%)"}, "reaction_energy_eV": {"r²SCAN+rVV10": -2.34, "rev-vdW-DF2": -2.15, "optB88-vdW": -2.24, "HSE06-D3(BJ)": -2.44, "spread": "0.29 eV (12%)"}, "vibrations": "calculated and estimated", "log10_prefactor_per_second_at_500_C": 11.8}, "log10_rate_of_the_fastest_reaction_per_site_per_second": {"r²SCAN+rVV10": [2.6, 2.3, 1.8], "rev-vdW-DF2": [2.2, 1.9, 0.8], "optB88-vdW": [2.5, 2.2, 1.3], "HSE06-D3(BJ)": [3.5, 3.1, 2.4], "spread": [1.3, 1.2, 1.6]}, "other_reactions": [{"equation": "SiH₃Cl → SiH₃* + Cl* (one of its paths)", "r²SCAN+rVV10": {"top_eV": -0.32, "reaction_energy_eV": -2.34}}]}, "SiOCH": {"cell": "1.45 nm², 109 atoms before the gas, 1×1 k-points and 540 eV", "whole_molecule": {"held_by": "1 hydrogen bond between its Cl and the face's H", "shortest_distances_Å": {"its Cl to the face's H": 2.37}, "bader_charge_of_the_bound_molecule_e": 0.03, "binding_energy_eV": {"r²SCAN+rVV10": -0.42, "rev-vdW-DF2": -0.42, "optB88-vdW": -0.58, "HSE06-D3(BJ)": -0.55, "ωB97M-V": -0.47, "spread": "0.16 eV (38%)"}, "vibrations": "calculated", "desorption": {"log10_prefactor_per_second_at_500_C": 14.8, "log10_rate_constant_per_second": {"r²SCAN+rVV10": [12.9, 13.1, "at once"], "rev-vdW-DF2": [12.9, 13.2, "at once"], "optB88-vdW": [11.7, 12.1, 12.4], "HSE06-D3(BJ)": [12.0, 12.3, 12.6], "ωB97M-V": [12.5, 12.8, 13.1], "spread": [1.2, 1.1, null]}}}, "fastest_reaction_by_r²SCAN+rVV10_at_500_C": {"equation": "O–H* + SiH₃Cl → O–SiH₃* + HCl", "sort": "exchange of its Cl with the face's O–H", "lengths_at_its_top_Å": {"O–H, parting": 0.98, "Si–Cl, parting": 2.28, "H–Cl, forming": 2.16, "Si–O, forming": 1.94}, "barrier_eV": {"r²SCAN+rVV10": 1.01, "rev-vdW-DF2": 1.06, "optB88-vdW": 1.12, "HSE06-D3(BJ)": 1.08, "ωB97M-V": 1.05, "spread": "0.11 eV (11%)"}, "top_eV": {"r²SCAN+rVV10": 0.58, "rev-vdW-DF2": 0.64, "optB88-vdW": 0.54, "HSE06-D3(BJ)": 0.53, "ωB97M-V": 0.58, "spread": "0.11 eV (19%)"}, "reaction_energy_with_the_by_product_in_the_gas_eV": {"r²SCAN+rVV10": -0.17, "rev-vdW-DF2": -0.16, "optB88-vdW": -0.25, "HSE06-D3(BJ)": -0.22, "ωB97M-V": -0.22, "spread": "0.09 eV (53%)"}, "desorption_barrier_of_the_by_product_eV": {"r²SCAN+rVV10": 0.25, "rev-vdW-DF2": 0.23, "optB88-vdW": 0.28, "HSE06-D3(BJ)": 0.25, "ωB97M-V": 0.23, "spread": "0.05 eV (20%)"}, "vibrations": "calculated", "log10_prefactor_per_second_at_500_C": 11.4}, "log10_rate_of_the_fastest_reaction_per_site_per_second": {"r²SCAN+rVV10": [-4.5, -3.8, -3.3], "rev-vdW-DF2": [-4.9, -4.2, -3.6], "optB88-vdW": [-4.2, -3.5, -3.0], "HSE06-D3(BJ)": [-4.1, -3.5, -3.0], "ωB97M-V": [-4.5, -3.8, -3.3], "spread": [0.8, 0.7, 0.6]}, "other_reactions": [{"equation": "O–H* + SiH₃Cl → O–SiH₂Cl* + H₂", "r²SCAN+rVV10": {"top_eV": 1.07, "reaction_energy_with_the_by_product_in_the_gas_eV": -1.2}}]}}, "comparison": {"about": "These are calculated steps on ideal slabs, and no forecast of whether or where a film grows, even where the methods agree. A rule that we built on such steps called 22 of 50 published cases of selective deposition rightly (44%), where always saying “no selectivity” gets 25. What follows comes from the same states as the rates above. The precursor's uptake is how often an empty site gains it for at least a second. Where the bound molecule stays that long, every collision is assumed to count, less any that a calculated saddle before that state turns back. Otherwise it's the collisions times the chance of its likeliest reaction that leaves its central atom there. It has a range where a product can fall back or carry that atom off, or where the whole molecule, if it ignored its neighbours, would fill most sites but leaves within a second, as the further step that uses that state up takes a second or no time. Where r²SCAN+rVV10 has a by-product leave within that second, its calculated exit is the further step, and gives no range.", "log10_of_the_precursor's_uptake_on_bare Si_over_that_on_SiOCH": {"r²SCAN+rVV10": [7.1, 6.2, 5.0], "rev-vdW-DF2": [7.1, 6.0, "4.4 to 5.5"], "optB88-vdW": [6.6, 5.7, 4.3], "HSE06-D3(BJ)": [7.6, 6.6, 5.4], "spread": [1.0, 0.9, 1.2]}, "at_500_C": "By r²SCAN+rVV10, on bare Si the precursor is taken up by reacting (SiH₃Cl → SiH₃* + Cl* (one of its paths)), at about 10^2 s⁻¹. On SiOCH the precursor is taken up by reacting (O–H* + SiH₃Cl → O–SiH₃* + HCl), at about 10^-4 s⁻¹. Its calculated uptake is at least tenfold faster on bare Si by all 4 methods."}, "run_times": {"about": "Measured hours of all the calculations that this pair draws on, most of which other records share. A card is a GPU.", "programs": ["dft", "dft", "PET-MAD-S 1.6.0", "simple-dftd3 1.7"], "r²SCAN+rVV10": {"core_hours": 65.32}, "rev-vdW-DF2": {"core_hours": 8.7}, "optB88-vdW": {"core_hours": 6.96}, "HSE06-D3(BJ)": {"core_hours": 29.71}, "ωB97M-V": {"core_hours": 41.98, "card_hours": 0.01}, "searches, and other runs": {"core_hours": 47.9, "card_hours": 0.06}}}